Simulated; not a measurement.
{"material": "amorphous Ta₃₅La₃₄Hf₃₁ oxide", "nominal_atomic_percent": {"Hf": 10.32, "La": 11.31, "O": 66.72, "Ta": 11.65}, "how_its_cells_were_made": "The learned potential PET-MAD-S 1.6 cooled 6 melts of about 99 atoms (starting temperature 4400 to 4500 K) at 96 to 99 K/ps, with its pressure corrected to DFT's, to 45% of their starting temperature, and then to 300 K in a few ps. VASP, in r²SCAN+rVV10 without spin, then relaxed each glass's atoms and volume at 0 K. Springs kept the hot anions from pairing. So fast a quench leaves more disorder than a real glass has, and the composition may really crystallise or unmix.", "cell": "Number 5 of 6. One cell's values scatter about the glass's.", "atoms_in_the_cell": {"Hf": 10, "La": 10, "O": 65, "Ta": 12}, "structure": {"method": "A learned potential's quench, last relaxed in r²SCAN+rVV10 by our DFT code.", "cubic_cell_side_angstrom": 11.1, "positions_angstrom": {"Hf": [[9.64, 4.86, 3.44], [0.86, 7.21, 3.17], [3.74, 2.15, 2.67], [0.33, 9.87, 0.1], [9.39, 7.57, 5.28], [6.69, 7.5, 3.68], [10.16, 5.42, 8.58], [5.72, 6.07, 6.53], [1.02, 4.51, 1.34], [0.73, 1.3, 2.11]], "La": [[6.31, 10.5, 1.74], [5.98, 9.26, 8.79], [8.77, 3.15, 0.27], [2.53, 7.74, 7.44], [0.6, 1.37, 9.0], [0.9, 10.85, 5.31], [4.6, 7.07, 0.71], [7.54, 2.74, 7.7], [8.57, 1.63, 3.55], [8.91, 7.37, 0.81]], "O": [[8.11, 8.89, 4.27], [8.37, 9.62, 8.85], [6.81, 10.73, 10.5], [3.75, 5.29, 6.4], [10.44, 10.57, 9.41], [7.87, 3.84, 2.8], [10.99, 8.19, 9.8], [5.12, 5.28, 10.34], [1.08, 6.21, 8.6], [7.09, 11.08, 3.89], [5.7, 5.88, 2.62], [10.91, 0.92, 0.31], [3.93, 3.95, 3.9], [2.44, 1.16, 7.35], [8.21, 1.05, 6.0], [5.56, 1.57, 7.35], [3.91, 3.36, 8.77], [9.9, 3.27, 4.69], [1.81, 10.73, 1.33], [8.46, 6.49, 3.43], [4.25, 10.83, 9.15], [9.32, 9.5, 6.35], [6.47, 7.42, 10.22], [10.87, 1.5, 6.68], [1.47, 3.82, 5.62], [10.66, 6.02, 4.72], [4.66, 3.54, 1.34], [10.64, 0.53, 3.48], [8.9, 1.58, 9.45], [10.57, 3.24, 2.06], [0.23, 3.62, 8.24], [9.43, 4.47, 6.9], [0.65, 7.97, 1.03], [6.54, 5.02, 8.01], [5.72, 2.21, 3.29], [6.32, 4.49, 5.1], [7.67, 5.26, 0.46], [4.82, 7.52, 7.58], [6.23, 9.88, 6.52], [7.39, 6.98, 5.79], [9.4, 9.69, 0.56], [3.5, 1.67, 10.38], [1.72, 5.23, 3.11], [2.9, 9.49, 5.48], [2.21, 1.22, 3.62], [2.74, 7.99, 2.66], [10.65, 5.93, 2.06], [0.66, 9.51, 7.36], [2.23, 6.92, 4.96], [5.2, 9.12, 3.44], [8.62, 4.25, 9.34], [4.48, 9.4, 0.28], [6.41, 2.85, 10.16], [8.22, 1.0, 1.05], [4.26, 0.62, 1.51], [2.07, 2.8, 1.48], [1.83, 10.47, 9.95], [6.93, 8.16, 1.76], [11.07, 5.16, 10.7], [2.82, 7.73, 9.89], [4.9, 7.01, 4.78], [10.03, 7.2, 7.29], [11.0, 8.56, 4.21], [8.77, 6.71, 9.51], [2.4, 5.74, 0.49]], "Ta": [[2.71, 4.99, 4.9], [4.74, 3.45, 10.53], [10.1, 8.99, 8.15], [3.69, 8.37, 4.23], [1.29, 6.83, 10.41], [8.65, 11.06, 10.43], [6.0, 4.12, 3.34], [7.67, 10.39, 5.57], [10.89, 3.32, 6.36], [3.99, 1.48, 8.29], [7.13, 5.67, 9.78], [3.37, 10.87, 11.04]]}}, "density": {"method": "The volume that VASP's r²SCAN+rVV10 gave after the learned potential's quench.", "known_error": "It was 4% from the measured density (root mean square) in 45 oxide glasses and dense films.", "g_per_cm3": 7.75}, "thermal_conductivity": {"method": "Calculated by the harmonic theory of Allen and Feldman, in r²SCAN+rVV10 without spin, by our plane-wave PAW DFT code. That relaxed the cell's atoms again at its volume, to 0.003 eV/Å, and found its force constants by perturbation theory, at 500 eV and Γ. They were interpolated to 4×4×4 wavevectors, with the long-ranged forces of the Born charges. A mode's diffusivity sums its couplings to the others by the heat flux, and we gave that sum's delta function a Gaussian's standard deviation of 1.1 meV, which is four spacings of the lower half of the modes. The modes have Bose–Einstein statistics, and the structure is frozen at every temperature. Anharmonicity, the long free paths of sound waves, any electrons' heat and a film's interfaces are left out.", "known_error": "It usually reads low, and it failed its check on films. For about 55 bulk oxide glasses at room temperature, it gave a median 0.8 of the measured value, and 0.65 to 1.1 for eight in ten. About a quarter of those were measured as diffusivities, which we multiplied by our own heat capacities. For 19 oxide and nitride films the median was 0.8 too, but that range was 0.5 to 1.6, and it predicted the changes between one laboratory's films no better than assuming none. In–Zn and In–Ga–Zn oxides read 0.45 to 0.75, and no oxide of Hf or Zr could be checked. Other temperatures are nearly unchecked, and the cold values can be much lower still, as Si₃N₄'s was at 100 K.", "at_300_k_w_per_m_k": 0.662, "along_x_y_and_z_at_300_k_w_per_m_k": [0.691, 0.645, 0.65], "by_temperature_w_per_m_k": {"100 K": 0.349, "150 K": 0.465, "200 K": 0.553, "250 K": 0.616, "300 K": 0.662, "400 K": 0.72, "500 K": 0.753, "600 K": 0.772}}, "dielectric_response": {"method": "Perturbation theory in r²SCAN+rVV10 by our DFT code, on a shifted 2×2×2 mesh, with the ions' part from the harmonic modes at Γ. One soft mode can dominate that part in a cell.", "known_error": "These weren't themselves checked against measurements. In 356 oxide cells both constants were a median 2% above those of a method in VASP, whose static constant erred by about 25% against measured oxides. That one was 1.6 to 1.8 times too high for five of nine films with much La or Zr, and only 0.4 to 0.6 of the four highest measured constants, those of Nb₂O₅, SrTa₂O₆, LaLuO₃ and a bismuth borate.", "electronic_dielectric_constant": 4.16, "static_dielectric_constant": 20.0, "mean_born_charges_e": {"Hf": 4.85, "La": 4.41, "O": -2.41, "Ta": 5.33}}, "run_times": ["r²SCAN+rVV10 relaxation, perturbation theory with a field and Allen–Feldman sums in our DFT code (97 atoms): 730 s on 16 vCPUs (AMD EPYC)."]}